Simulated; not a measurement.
{"formula": "TiFeC", "space_group": "P-62m", "property": "magnetic ground state among collinear orders", "method": {"name": "r²SCAN", "program": "dft", "known_error": "On metals of V to Ni other than oxides and halides in our tests, it told rightly whether a magnet has a net moment or is an antiferromagnet in 82 of 96, made strong magnets' net moments 14% too large on average, and gave moments to 13 of 22 that have no magnetic order. Its competing phases and elements may have used any of our builds. Put on one zero, their energies agreed within 0.13 meV per atom in nine of ten, but about one magnetic run in fifty ended in another state."}, "notes": ["The moments are spins alone, and a site's is that within a sphere whose radius is about 0.4 of its atom's shortest bond.", "r²SCAN puts the magnetic metals Cr, Fe and Co too low in energy beside many of their compounds, so one that has been made can seem unstable, most of all where that element is among its competing phases.", "Plain r²SCAN's moments in the antiferromagnetic metals that we tested were about right where the measured ones are large, but 1 to 2 μB too high where those are about 2 μB or less. Plain r²SCAN also gives moments, small or large, to many metals that have no magnetic order."], "caution": "Some of these results are doubtful; see the notes after them.", "values": {"magnetic_order": "antiferromagnetic", "kind_of_order_is_decided_in_this_method": true, "net_moment_μB_per_formula_unit": 0.0, "site_moments_μB": {"Ti": [0.05, -0.05, 0.02, -0.02], "Fe": [1.31, -1.31, 1.11, -1.11]}, "list_of_orders": [{"order": "the ground state's order (spins opposed in 2/3 of the Fe–Fe pairs at 2.42 Å, none at 3.02 Å, 2/3 at 3.82 Å and 2/3 at 5.71 Å)", "energy_meV_per_magnetic_atom": -82}, {"order": "spins opposed in 2/3 of the Fe–Fe pairs at 2.42 Å, none at 3.02 Å, 2/3 at 3.82 Å and none at 5.71 Å", "energy_meV_per_magnetic_atom": -77}, {"order": "spins opposed in 2/3 of the Fe–Fe pairs at 2.42 Å, none at 3.02 Å, 1/3 at 3.82 Å and 2/3 at 5.71 Å", "energy_meV_per_magnetic_atom": -73}, {"order": "spins opposed in none of the Fe–Fe pairs at 2.42 Å, none at 3.02 Å, 2/3 at 3.82 Å and 2/3 at 5.71 Å (0.7 μB on Fe)", "energy_meV_per_magnetic_atom": -5.5}, {"order": "parallel spins (0.6 μB on Fe)", "energy_meV_per_magnetic_atom": 0}]}, "structure": {"cell": {"a": 5.729, "c": 3.033}, "sites": [["Ti", "3f", 0.4109, 0, 0], ["Fe", "3g", 0.7554, 0, 0.5], ["C", "1a", 0, 0, 0], ["C", "2d", "1/3", "2/3", 0.5]], "relaxed_in": "r²SCAN", "starting_structure": "a calculated one from the Open Quantum Materials Database"}, "ground_state": {"method": "r²SCAN", "program": "dft", "energy_above_hull_meV_per_atom": 260}, "notes_on_the_results": {"notes": ["By their coarse meshes of k-points, the list's energies can be several meV off.", "Spins are opposed in 2/3 of the Fe–Fe pairs at 2.43 Å and in none at 3.03 Å. The spins form alternating (100) layers, 1.2 to 2.5 Å apart.", "This is the lowest state found from 16 collinear starts. The list's distances and energies, per Fe, are from rougher runs with fewer k-points, on the structure relaxed from parallel spins. With the two compared states relaxed and with the full k-points, this state lies 84 meV per Fe below parallel spins. The list leaves out further states, from +32 up.", "By our own fit to the orders' energies, the couplings compete. So a non-collinear order, which this search leaves out, may be lower."]}}